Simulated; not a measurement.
{"formula": "Nb6MoMn", "space_group": "I4/mmm", "property": "surface energy and work function", "of": {"face": "(1 0 1)", "terminations": ["Nb, with Nb at 0.54 Å and Mn at 1.07 Å beneath it as cut", "Nb, with Mo at 0.53 Å beneath it as cut"]}, "method": {"name": "r²SCAN on a slab", "program": "dft", "known_error": "In our r²SCAN tests on four faces of Fe and Ni, work functions were 0.25 to 1.0 eV too low, and Fe's mean surface energy matched measurement; other magnets' are untested."}, "notes": ["The slab was started in the crystal's magnetic order, and no other was tried at the face.", "The surface stress is rough: in our test on one face of a metal, it went from 0.8 to 1.9 N/m with the mesh and the thickness.", "The moments are sizes, for each element's outermost atoms, however deep those lie. Each is within a sphere whose radius is about 0.4 of its atom's shortest bond, so a change in that bond at the face changes the value by that alone.", "The cut breaks 41.3 Nb–Nb (2.82 to 3.32 Å), 9.5 Nb–Mo (2.78 to 3.26 Å), 6.3 Mo–Mn (3.25 Å) and 6.3 Nb–Mn (2.78 Å) bonds per nm², for the two new faces together.", "The slab's two sides differ, so its energy and stress are their means, and any pair of numbers is in the order of the terminations.", "The slab is bare and stoichiometric. A learned potential (PET-OMat) chose its cut and starting positions, from which r²SCAN relaxed it, with its middle held. A reconstruction may have been missed, and no other thickness was tried.", "The remaining notes are on the crystal's structure and ground state.", "r²SCAN can give a metal moments that are too large, or that the real one lacks, and can choose the wrong order."], "caution": "The crystal's structure or ground state is in some doubt; see the notes after the results.", "values": {"mean_surface_energy_J_per_m2": 2.59, "work_function_eV": [3.72, 4.03], "mean_tensile_surface_stress_averaged_over_directions_N_per_m": 1.8, "outer_atoms_move_out_from_slab_middle_A": [{"Nb": -0.23}, {"Nb": -0.35}], "moment_within_spheres_of_topmost_atoms_μB": [{"Mn": 3.46}, {"Mn": 1.95}], "their_moment_within_spheres_in_the_crystal_μB": [{"Mn": 2.93}, {"Mn": 2.93}]}, "structure": {"cell": {"a": 4.591, "c": 12.932}, "sites": [["Nb", "4e", 0, 0, 0.2524], ["Nb", "8g", 0, 0.5, 0.1216], ["Mo", "2a", 0, 0, 0], ["Mn", "2b", 0, 0, 0.5]], "relaxed_in": "r²SCAN", "starting_structure": "a calculated one from the Alexandria database", "slab": {"atoms": 48, "thickness_A": 13.0, "surface_cell": {"a": 7.24, "b": 9.18, "gamma": 71.5}}}, "ground_state": {"method": "r²SCAN", "program": "dft", "energy_above_hull_meV_per_atom": 45, "magnetic_order": "antiferromagnetic"}, "notes_on_the_results": {"notes": ["Another cut of this face gives 2.53 J/m², as the mean of its two sides.", "Another cut of this face gives 2.48 J/m².", "The remaining notes are on the crystal's structure and ground state.", "Against the structure on which the magnetic orders were first compared, the lowest one's relaxation strains the crystal by up to 1.3%."]}, "run_times": {"this_property": ["The learned potential PET-OMat, first guess at the structure, which DFT may not use (16 atoms): 7 s on 4 vCPUs (Intel Xeon).", "The learned potential PET-OMat, screening and relaxations of candidate slabs, 3 runs (at most 96 atoms): from 64 s (1 face) to 2.4 min (13 faces) on 16 vCPUs, summing to 5.1 min.", "r²SCAN relaxation in a fixed cell, 4 runs (spin-polarised, cell with vacuum): from 4.7 min (32 atoms, 36 k-points, 5 steps) to 19 min (96 atoms, 12 k-points, 6 steps) on 16 vCPUs (Intel Xeon), summing to 41 min.", "r²SCAN relaxation in a fixed cell (96 atoms, 12 k-points, spin-polarised, cell with vacuum, 6 steps): 18 min on 32 vCPUs (Intel Xeon).", "r²SCAN single point, 9 runs (spin-polarised): from 2.8 min (16 atoms, 891 k-points) to 24 min (96 atoms, 24 k-points, cell with vacuum) on 16 vCPUs (Intel Xeon), summing to 80 min.", "Together these used 43 vCPU-hours.", "These runs were for 5 cuts of its faces together."]}}